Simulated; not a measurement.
{"formula": "K2CdPb", "space_group": "Cmcm", "property": "Seebeck coefficient against doping and temperature", "of": {"carriers": "electrons"}, "method": {"name": "Boltzmann equation at a constant relaxation time, on r²SCAN's bands with spin–orbit coupling", "program": "The DFT code and BoltzTraP2 26.3.1", "known_error": "In our tests on 18 doped crystals with gaps under 1 eV in r²SCAN, it missed 76 measured coefficients by 24 μV/K in the median, and nine in ten by under 100."}, "notes": ["The undoped values hang on the gap, and the coefficient above all on the assumption that electrons and holes have the same relaxation time.", "Each mass is that of one parabolic band with as many electrons and the same conductivity or Seebeck coefficient. Those are of the electrons alone, and count the undoped crystal's own among them.", "While one sign of carrier conducts, the coefficient depends on how the relaxation time changes with energy, and not on its length. The second set of values has scattering in proportion to the density of states, which in doped crystals missed measurements by more, nearly always falling short, and sometimes had the wrong sign.", "Doping only moves the Fermi level in the static crystal's bands, which is crude at 10²¹ per cm³. Phonon drag and polarons are left out, and whether the crystal can be so doped or so heated isn't calculated.", "The remaining notes are on the crystal's structure and ground state.", "A measured crystal that otherwise matches it is reported with a distortion to a lower symmetry, which the calculated one lacks.", "The crystal's relaxation began in space group Ama2 with 8 atoms in the primitive cell, and ended within 0.03 Å of the higher symmetry of space group Cmcm.", "The ground state's two gaps alone don't show whether spin–orbit coupling has inverted the bands.", "Without spin–orbit coupling, the gap in r²SCAN of a compound of Pb, Bi or Po can be far wider than the real one, as it is in PbTe and Bi₂Te₃."], "caution": "Some of these results are doubtful; see the notes after them.", "structure": {"cell": {"a": 11.027, "b": 8.646, "c": 6.504}, "sites": [["K", "8g", 0.1736, 0.354, 0.25], ["Cd", "4a", 0, 0, 0], ["Pb", "4c", 0, 0.7285, 0.25]], "relaxed_in": "r²SCAN", "starting_structure": "a measured one from the Crystallography Open Database"}, "values": {"net_doping_per_cm3": [1e+18, 1e+19, 1e+20, 1e+21], "seebeck_coefficient_microvolt_per_K": {"300 K": [-339, -294, -124, -38], "600 K": [-95, -154, -202, -68], "900 K": [-97, -109, -174, -90]}, "seebeck_coefficient_with_scattering_by_density_of_states_microvolt_per_K": {"300 K": [-408, -254, -78, -54], "600 K": [-233, -232, -145, -89], "900 K": [-193, -193, -179, -107]}, "seebeck_coefficient_by_axis_microvolt_per_K": {"a": {"300 K": [-270, -268, -96, 15], "600 K": [49, -23, -143, 3], "900 K": [77, 64, -41, -24]}, "b": {"300 K": [-112, -270, -102, 17], "600 K": [181, 108, -124, -7], "900 K": [180, 169, 46, -63]}, "c": {"300 K": [-411, -306, -134, -43], "600 K": [-206, -242, -220, -75], "900 K": [-188, -195, -218, -95]}}, "conductivity_over_relaxation_time_1e18_per_ohm_m_s": {"300 K": [0.064, 0.47, 4.7, 40], "600 K": [1.2, 1.3, 4.7, 40], "900 K": [4.4, 4.5, 6.4, 39]}, "conductivity_over_relaxation_time_by_axis_1e18_per_ohm_m_s": {"a": {"300 K": [0.045, 0.31, 2.6, 8.0], "600 K": [0.74, 0.77, 2.1, 7.0], "900 K": [2.2, 2.2, 2.5, 6.4]}, "b": {"300 K": [0.025, 0.15, 1.3, 3.1], "600 K": [0.53, 0.51, 1.0, 3.0], "900 K": [1.6, 1.6, 1.5, 3.2]}, "c": {"300 K": [0.12, 0.95, 10, 110], "600 K": [2.3, 2.7, 11, 110], "900 K": [9.3, 9.7, 15, 110]}}, "undoped_seebeck_coefficient_microvolt_per_K": {"300 K": -57, "600 K": -87, "900 K": -96}, "undoped_seebeck_coefficient_with_scattering_by_density_of_states_microvolt_per_K": {"300 K": -384, "600 K": -233, "900 K": -192}, "undoped_seebeck_coefficient_by_axis_microvolt_per_K": {"a": {"300 K": 57, "600 K": 57, "900 K": 78}, "b": {"300 K": 293, "600 K": 188, "900 K": 181}, "c": {"300 K": -241, "600 K": -201, "900 K": -187}}, "undoped_conductivity_over_relaxation_time_1e18_per_ohm_m_s": {"300 K": 0.041, "600 K": 1.2, "900 K": 4.4}, "undoped_conductivity_over_relaxation_time_by_axis_1e18_per_ohm_m_s": {"a": {"300 K": 0.033, "600 K": 0.74, "900 K": 2.2}, "b": {"300 K": 0.025, "600 K": 0.54, "900 K": 1.6}, "c": {"300 K": 0.067, "600 K": 2.2, "900 K": 9.2}}, "undoped_carriers_of_each_sign_per_cm3": {"300 K": 5.4e+17, "600 K": 1.7e+19, "900 K": 7.2e+19}, "fermi_level_above_the_conduction_band_bottom_eV": {"300 K": [-0.08, -0.02, 0.07, 0.28], "600 K": [-0.07, -0.05, 0.04, 0.28], "900 K": [-0.04, -0.04, 0.01, 0.28]}, "conductivity_mass_in_electron_masses": {"300 K": [0.6, 0.6, 0.59, 0.71], "600 K": [0.61, 0.61, 0.62, 0.71], "900 K": [0.65, 0.65, 0.65, 0.72]}, "seebeck_mass_in_electron_masses": {"300 K": [0.99, 0.99, 1.0, 1.3], "600 K": [1.1, 1.1, 1.1, 1.2], "900 K": [1.2, 1.2, 1.2, 1.1]}, "highest_power_factor_over_relaxation_time_1e10_W_per_m_K2_s": {"300 K": 9.4, "600 K": 26, "900 K": 39}, "doping_at_that_power_factor_per_cm3": {"300 K": 5e+20, "600 K": 4e+20, "900 K": 5e+20}, "seebeck_coefficient_at_that_power_factor_microvolt_per_K": {"300 K": -66, "600 K": -123, "900 K": -137}, "with_a_coefficient_of_at_least_100_microvolt_per_K": {"highest_power_factor_over_relaxation_time_1e10_W_per_m_K2_s": {"300 K": 7.6}, "doping_at_that_power_factor_per_cm3": {"300 K": 2e+20}, "seebeck_coefficient_at_that_power_factor_microvolt_per_K": {"300 K": -101}}, "gap_of_these_bands_eV": 0.24}, "ground_state": {"method": "r²SCAN", "program": "dft", "energy_above_hull_meV_per_atom": 0, "magnetic_order": "none"}, "notes_on_the_results": {"notes": ["The undoped crystal's own electrons and holes change the coefficient by 10 μV/K or more up to 10¹⁸ per cm³ at 300 K, up to 10¹⁹ at 600 K and up to 10²⁰ at 900 K, and the second set's often at heavier doping and lower temperature too. Those values hang on the gap, and on giving electrons and holes the same relaxation time. r²SCAN usually makes a gap too narrow. HSE06 gives these bands a gap of 0.36 eV.", "The bands have a gap of 0.24 eV, against a gap of 0.12 eV without spin–orbit coupling.", "Within 0.3 eV of their bottom, the conduction bands have minima at a point near k = (0.02, 0.12, 0) (one valley). Here k is in the reciprocal axes of the conventional cell. Valleys with a barrier of under 15 meV between them count as one. Where two bands cross, the interpolation can make the crossing look like a valley.", "The sums count the calculated bands' states within 1.2 eV of the band edges, with BoltzTraP2's limit on the Fermi function's argument (fd._FD_XMAX) set to 60. For the second set, our script finds the mean squared velocity at each energy in bins of 0.005 meV, on up to eight randomly shifted k-meshes.", "BoltzTraP2 interpolated the bands from 402 k-points that symmetry leaves distinct, and misses further points near the edges by about 1 meV. As a check, the sums were repeated with those further points in the interpolation, and on a coarser mesh of the interpolated bands, each time with other random shifts. That changes the given tables of Seebeck coefficients and conductivities by 4% or less, with a coefficient's size taken as at least 86 μV/K and at most 500.", "The values without an axis are for grains of all orientations side by side. It can conduct under 5% as well along b as it does at best, so the coefficient there is of little use, and a few carriers of the other sign can set it.", "The highest power factor is sought among the dopings of 10¹⁷ to 10²¹ per cm³ that give the coefficient the carriers' own sign, and leave the Fermi level within 0.5 eV of the gap. At 300 K its coefficient is under 100 μV/K in size, so the carriers' own conduction of heat would leave a poor thermoelectric."]}, "run_times": {"this_property": ["r²SCAN+SOC single point with band energies, 4 runs (8 atoms, 72 k-points): from 8 s (bands at 6 k-points) to 80 s (bands at 215 k-points) on 16 vCPUs, summing to 2.2 min.", "BoltzTraP2, band interpolation and Boltzmann transport, 3 runs (8 atoms, 7 bands): from 23 s to 33 s (both of those: 402 irreducible k-points) on 4 vCPUs (AMD EPYC), summing to 86 s.", "BoltzTraP2, band interpolation and search for valleys (8 atoms, 7 bands, 402 irreducible k-points): 9 s on 4 vCPUs (AMD EPYC).", "Together these used 42 vCPU-minutes."]}}